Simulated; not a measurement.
{"formula": "ThNH", "space_group": "F-43m", "property": "spin–orbit splittings at the band edges", "method": {"name": "r²SCAN with spin–orbit coupling", "program": "dft", "known_error": "In our tests on 11 semiconductors with no atom heavier than tellurium, r²SCAN's split-off energies were typically 5% under the measured ones (in Carrier and Wei, arXiv:cond-mat/0403409), while its gaps are usually too narrow, and its spin splittings have had only one test against measurement (Sakano et al., arXiv:1205.3005)."}, "notes": ["The bands, and so the gap, were made self-consistent with spin–orbit coupling, with no atom moved.", "Coordinates of k are in the reciprocal axes of the conventional cell.", "The remaining notes are on the crystal's structure and ground state.", "The gap in r²SCAN is typically 20 to 30% too narrow, by our tests.", "With spin–orbit coupling a gap in r²SCAN is usually too narrow, so it needn't be nearer the real one than the gap without."], "structure": {"cell": {"a": 5.597}, "sites": [["Th", "4a", 0, 0, 0], ["N", "4c", 0.25, 0.25, 0.25], ["H", "4d", 0.75, 0.75, 0.75]], "relaxed_in": "r²SCAN", "starting_structure": "a calculated one from the Open Quantum Materials Database"}, "values": {"r²SCAN_gap_without_the_coupling_eV": 2.74, "r²SCAN_gap_with_the_coupling_eV": 2.36, "valence_top_at": "W", "conduction_bottom_at": "near k = (0.49, 0, 0)", "valence_spin_splitting_meV": 600, "conduction_spin_splitting_meV": 0}, "ground_state": {"method": "r²SCAN", "program": "dft", "energy_above_hull_meV_per_atom": 0, "magnetic_order": "none"}, "notes_on_the_results": {"notes": ["Without the coupling, neither edge is a threefold level that lies clear of the other bands, so no split-off energy is given.", "Spins at the valence edge: the band's two branches lie 599 meV apart. The edge is a valley away from the k-points at which time reversal makes them meet, so it has no linear coefficient. Of such points the band comes nearest to the edge at X, 279 meV lower, near which its branches part by 2αk, with α of 0.08 eV Å across [1 0 0] and next to nothing along it.", "Spins at the conduction edge: the band's two branches lie within 1 meV of each other. The edge is a valley away from the k-points at which time reversal makes them meet, so it has no linear coefficient."]}, "run_times": {"this_property": ["r²SCAN+SOC single point with band energies (3 atoms, 6×6×6 k-mesh, with a search for the band edges over many further k-points): 7 s on 4 vCPUs (Intel Xeon)."]}}